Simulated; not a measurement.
{"formula": "BaCuB2O5", "space_group": "C2", "property": "relaxed structure and ground state", "method": {"name": "BLYP", "program": "dft", "in_general": "The crystal is relaxed with density functional theory in a plane-wave PAW code, using BLYP, a GGA functional, with spin. DFT starts from a learned potential's guess (PET-MAD or PET-OMat) where that lies near the starting structure, and from the starting structure too where the guess goes far. A few collinear magnetic orders are tried wherever a moment survives, and the relaxation keeps the starting symmetry unless such an order lowers it. All this is at 0 K, for perfectly ordered crystals, without zero-point energy, spin–orbit coupling, a Hubbard U or long-range dispersion forces."}, "structure": {"cell": {"a": 6.553, "b": 9.348, "c": 4.211, "beta": 96.7}, "sites": [["Ba", "2a", 0, 0, 0], ["Cu", "2b", 0, 0.5865, 0.5], ["B", "4c", 0.1792, 0.3034, 0.4081], ["O", "2b", 0, 0.2359, 0.5], ["O", "4c", 0.1901, 0.7229, 0.7466], ["O", "4c", 0.2188, 0.4456, 0.4701]], "relaxed_in": "BLYP", "starting_structure": "a measured one from the Crystallography Open Database", "before_relaxation": {"space_group": "C2", "cell": {"a": 6.485, "b": 9.165, "c": 3.971, "beta": 96.14}, "sites": [["Ba", "2a", 0, 0, 0], ["Cu", "2b", 0, 0.5898, 0.5], ["B", "4c", 0.1792, 0.3087, 0.4], ["O", "2b", 0, 0.238, 0.5], ["O", "4c", 0.1868, 0.7279, 0.757], ["O", "4c", 0.2137, 0.4529, 0.465]]}}, "values": {"volume_Å3_per_atom": 14.23, "density_g_per_cm3": 3.92, "formation_energy_eV_per_atom": -2.342, "band_gap_eV": 0.81, "least_direct_gap_eV": 0.98, "magnetic_order": "antiferromagnetic", "net_spin_moment_μB_per_formula_unit": 0.0, "largest_atomic_spin_moment_μB": 0.59}, "measured": ["Measured at an unlisted temperature: a = 6.485 Å, b = 9.165 Å, c = 3.971 Å and β = 96.14° (Smith and Keszler, Journal of Solid State Chemistry, 1997; COD 1510883). The relaxed volume is 9.2% larger. In the measured cell, the relaxed fractional coordinates put every atom within 0.05 Å of its measured place."], "notes_on_the_results": {"notes": ["Relaxed BaCuB₂O₅: space group C2, 9 atoms in the primitive cell, 14.23 Å³ per atom, 3.92 g/cm³", "Neighbours: Ba has 10 O at 2.77 to 3.12 Å. Cu has 4 O (2 at 1.96 and 2 at 1.99 Å) [CuO₄, with angles of 93, 96, 100 and 145°]. B has 3 O (1 at 1.36, 1 at 1.37 and 1 at 1.43 Å). O1 has 2 B at 1.43 Å (127° apart) and 2 Ba at 3.05 Å. O2 has 1 B at 1.36 Å, 1 Cu at 1.99 Å (B–O–Cu 120°) and 2 Ba at 3.02 and 3.12 Å. O3 has 1 B at 1.37 Å, 1 Cu at 1.96 Å (B–O–Cu 123°) and 2 Ba at 2.77 and 2.90 Å. The shortest Ba–B distance is 3.40 Å and Ba–Cu 3.77 Å.", "Formation energy: −2.342 eV per atom, from bcc Ba (space group Im-3m), fcc Cu (space group Fm-3m), α-rhombohedral B (space group R-3m) and O₂ molecules.", "Magnetism: undecided, since the lowest states are too close to rank with confidence. One has a net moment of 1.0 μB per formula unit, and the results here are for another, which is antiferromagnetic, with no net moment. Spins are opposed in all of the Cu–Cu pairs at 4.21 Å and in none at 5.71 Å. The spins form alternating (001) layers, 4.2 Å apart. The moments within atomic spheres, whose radii are about 0.4 of each atom's shortest bond and so grow with it, are Cu ±0.59, O2 ±0.06, O3 ±0.07 μB.", "This is the lowest state found from eight collinear starts. On the structure relaxed from parallel spins, rougher runs with fewer k-points give the states these energies in meV per Cu, by the share of Cu–Cu pairs that are opposed: this order (all at 4.21 Å and none at 5.71 Å), −0.5; parallel, 0; all at 4.21 Å and half at 5.71 Å, +1.0; half at 4.21 Å and half at 5.71 Å, +1.3. With the full k-points, and relaxed only where that promised a gain, this state lies 0.5 meV per Cu below parallel spins. Relaxing this order promised next to no gain, so its structure is the one to which the parallel start relaxed. In the rougher runs, an opposed order at +1.0 meV per Cu has a gap in BLYP that is 0.07 eV wider than parallel spins'. The list leaves out further states, from +1.3 up.", "Band gap (BLYP): 0.81 eV, indirect. The least direct gap is 0.98 eV. That is in the zone of the magnetic cell, which is twice as large as the crystal's primitive cell and folds its bands."]}, "run_times": {"this_calculation": ["BLYP single point, 14 runs: from 7 s (9 atoms, 96 k-points, light settings) to 75 s (9 atoms, 324 k-points, spin-polarised) on 4 vCPUs (Intel Xeon), summing to 8.6 min.", "BLYP single point, 2 runs (spin-polarised): 10 s (18 atoms, 160 k-points) and 11 s (36 atoms, 32 k-points, light settings) on 16 vCPUs (AMD EPYC).", "BLYP relaxation (9 atoms, 175 k-points, spin-polarised, 12 steps): 35 s on 16 vCPUs (AMD EPYC).", "BLYP single point with band energies, 2 runs (18 atoms, 160 k-points, spin-polarised): 14 s (bands at 32 k-points) and 31 s (bands at 145 k-points) on 16 vCPUs (AMD EPYC).", "Together these used 61 vCPU-minutes."]}}